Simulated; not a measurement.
{"formula": "InSe", "space_group": "Fm-3m", "property": "surface energy and work function", "of": {"face": "(1 1 0)", "termination": "InSe, with InSe at 2.07 Å beneath it as cut"}, "method": {"name": "r²SCAN on a slab", "program": "dft", "known_error": "In our r²SCAN tests, work functions were 0.2 eV too low on average and up to 0.7 (37 faces of 16 crystals), and five elements' mean surface energies within 21% of measurement; compounds' are untested."}, "notes": ["The surface stress is rough: in our test on one face of a metal, it went from 0.8 to 1.9 N/m with the mesh and the thickness.", "The cut breaks 16.5 In–Se (2.93 Å) bonds per nm², for the two new faces together.", "The slab is bare and stoichiometric. A learned potential (PET-OMat) chose its cut and starting positions, from which r²SCAN relaxed it. A reconstruction may have been missed, and no other thickness was tried."], "caution": "Some of these results are doubtful; see the notes after them.", "structure": {"cell": {"a": 5.862}, "sites": [["In", "4a", 0, 0, 0], ["Se", "4b", 0.5, 0.5, 0.5]], "relaxed_in": "r²SCAN", "starting_structure": "a calculated one from the Materials Cloud three-dimensional crystals database, as copied in the data set Massive Atomic Diversity", "slab": {"atoms": 16, "thickness_A": 16.6, "surface_cell": {"a": 4.14, "b": 5.86, "gamma": 90.0}}}, "values": {"surface_energy_J_per_m2": 0.22, "work_function_eV": 4.23, "tensile_surface_stress_averaged_over_directions_N_per_m": 1.1, "outer_atoms_move_out_from_slab_middle_A": {"In": 0.34, "Se": -0.38}}, "measured": ["Measured on InSe (R3m): work function 4.5 eV ((001) face, XPS secondary-electron cutoff)."], "ground_state": {"method": "r²SCAN", "program": "dft", "energy_above_hull_meV_per_atom": 134, "magnetic_order": "none"}, "notes_on_the_results": {"notes": ["The atoms of so soft a crystal can stay where the learned potential left them, with forces under the limit, so the outer atoms' moves are unsure.", "Another cut of this face gives 0.26 J/m².", "The remaining notes are on the crystal's structure and ground state.", "The crystal lies 134 meV per atom above another structure of this formula, one from the Materials Project in space group P6_3/mmc."]}, "run_times": {"this_property": ["The learned potential PET-OMat, first guess at the structure, which DFT may not use (2 atoms): 8 s on 4 vCPUs (Intel Xeon).", "The learned potential PET-OMat, screening and relaxations of candidate slabs, 3 runs (at most 112 atoms): from 21 s (1 face) to 48 s (7 faces) on 16 vCPUs, summing to 95 s.", "r²SCAN relaxation in a fixed cell, 4 runs (cell with vacuum): from 10 s (10 atoms, 81 k-points, 5 steps) to 55 s (32 atoms, 35 k-points, 12 steps) on 16 vCPUs (AMD EPYC), summing to 2.2 min.", "r²SCAN single point, 3 runs (cell with vacuum): from 25 s (16 atoms, 140 k-points) to 42 s (20 atoms, 112 k-points) on 16 vCPUs (AMD EPYC), summing to 1.7 min.", "r²SCAN single point, 5 runs: from 24 s (10 atoms, 196 k-points, cell with vacuum) to 72 s (4 atoms, 2,240 k-points) on 4 vCPUs (AMD EPYC), summing to 3.6 min.", "Together these used 1.7 vCPU-hours.", "These runs were for 4 cuts of its faces together."]}}